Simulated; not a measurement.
{"formula": "C16H16I2O14Zn2", "space_group": "C2", "property": "orbital make-up of the electronic states", "method": {"name": "r²SCAN+rVV10, with Löwdin's projections of the states", "program": "our DFT code", "known_error": "In our tests on 61 crystals, our DFT code and VASP agreed within 0.05 eV on a centre and 1 point on a share nine times in ten, but another choice of orbitals often changes a share by 10 to 60% of itself, and typically moves a centre by 0.1 eV, or by 0.3 for an early metal's d and 0.7 for a metal's p."}, "notes": ["Our DFT code projects the states on free atoms' orbitals, made orthogonal by Löwdin's method, and our own script averages over energy, so counts and shares are approximate.", "A shell's centre is the mean energy of the middle 80% of its filled states, over all its element's atoms, and its marks are the means around their 10% and 90% points. Its count includes its share of the bonds, so a formally empty shell has one too.", "What a shell has below the lowest energy that is counted, as in the 2s bands of N, O and F, is left out, so its count can be short.", "In our tests against measurement (in arXiv:1505.05245 and arXiv:2007.11150), r²SCAN put the d states of Zn and Cd 1.6 to 3.2 eV too high.", "Energies are from the valence-band top, and states are counted down to −12 eV, or −17 for Zn 3d. A shell may have gaps between its marks, so its centre is a mean and needn't be a level. Weight in a distant band can pull a mark far out, and the centre too.", "The shares of the highest filled and the lowest empty state are means over any states that are degenerate with them. Those within 0.3 eV can differ, since a flatter band nearby can outweigh that state.", "The rest of the states lies in shells that aren't named, such as most elements' outer s, or in no orbital, as between the atoms. Most metals' empty p shells aren't projected on, so their neighbours' counts and shares take in part of that weight.", "These states are calculated without spin–orbit coupling, which would split I 5p.", "The remaining notes are on the crystal's structure and ground state.", "The gap in r²SCAN+rVV10 is typically 20 to 30% too narrow, by our tests."], "values": {"filled_shells": {"Zn 3d": {"electrons_per_atom": 10.0, "centre_eV": -4.02, "lower_mark_eV": -5.6, "upper_mark_eV": -2.0}, "H 1s": {"electrons_per_atom": 0.4, "centre_eV": -6.68, "lower_mark_eV": -8.8, "upper_mark_eV": -3.6}, "C 2p": {"electrons_per_atom": 2.5, "centre_eV": -4.92, "lower_mark_eV": -9.6, "upper_mark_eV": -0.9}, "O 2p": {"electrons_per_atom": 4.9, "centre_eV": -3.77, "lower_mark_eV": -7.7, "upper_mark_eV": -0.9}, "I 5p": {"electrons_per_atom": 4.9, "centre_eV": -1.31, "lower_mark_eV": -4.0, "upper_mark_eV": -0.2}}, "shares_within_0.3_eV_of_the_valence_band_top_percent": {"C 2p": 40, "I 5p": 33, "O 2p": 23, "Zn 3d": 2, "the rest": 1}, "shares_within_0.3_eV_of_the_conduction_band_bottom_percent": {"C 2p": 75, "O 2p": 15, "I 5p": 3, "H 1s": 1, "the rest": 7}, "shares_of_the_highest_filled_state_percent": {"I 5p": 44, "C 2p": 39, "O 2p": 14, "Zn 3d": 1, "H 1s": 1, "the rest": 1}, "shares_of_the_lowest_empty_state_percent": {"C 2p": 74, "O 2p": 14, "I 5p": 3, "H 1s": 2, "the rest": 8}}, "structure": {"cell": {"a": 10.79, "b": 9.592, "c": 11.205, "beta": 98.89}, "sites": [["Zn", "2a", 0, 0.0063, 0], ["Zn", "2a", 0, 0.4265, 0], ["H", "4c", 0.0567, 0.8098, 0.3663], ["H", "4c", 0.1052, 0.1, 0.7731], ["H", "4c", 0.1141, 0.6718, 0.0384], ["H", "4c", 0.147, 0.3261, 0.8503], ["H", "4c", 0.1706, 0.5891, 0.1523], ["H", "4c", 0.1624, 0.1868, 0.6785], ["H", "4c", 0.1752, 0.0171, 0.3066], ["H", "4c", 0.2142, 0.455, 0.9213], ["C", "4c", 0.0268, 0.7453, 0.6463], ["C", "4c", 0.0452, 0.6505, 0.5568], ["C", "4c", 0.0835, 0.8517, 0.8486], ["C", "4c", 0.1126, 0.7583, 0.7518], ["C", "4c", 0.1522, 0.5667, 0.5763], ["C", "4c", 0.1756, 0.1978, 0.1273], ["C", "4c", 0.2214, 0.6775, 0.7673], ["C", "4c", 0.2407, 0.5805, 0.6797], ["O", "4c", 0.0127, 0.9575, 0.8209], ["O", "4c", 0.0956, 0.5969, 0.0924], ["O", "4c", 0.1076, 0.3019, 0.1313], ["O", "4c", 0.133, 0.4152, 0.8886], ["O", "4c", 0.1254, 0.8254, 0.9572], ["O", "4c", 0.1692, 0.1697, 0.764], ["O", "4c", 0.1621, 0.1032, 0.0469], ["I", "4c", 0.1813, 0.4178, 0.4461]], "relaxed_in": "r²SCAN+rVV10", "starting_structure": "a measured one from the Crystallography Open Database"}, "ground_state": {"method": "r²SCAN+rVV10", "program": "our DFT code", "energy_above_hull_meV_per_atom": 155, "magnetic_order": "none"}, "run_times": {"this_property": ["Our DFT code, r²SCAN+rVV10 single point with density of states (50 atoms, 48 k-points, 320-point k-mesh for the density of states): 3.0 min on 16 vCPUs (AMD EPYC)."]}}